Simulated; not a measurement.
{"formula": "YSc2In3", "space_group": "P4/mmm", "property": "orbital make-up of the electronic states", "method": {"name": "r²SCAN, with Löwdin's projections of the states", "program": "our DFT code", "known_error": "In our tests on 61 crystals, our DFT code and VASP agreed within 0.05 eV on a centre and 1 point on a share nine times in ten, but another choice of orbitals often changes a share by 10 to 60% of itself, and typically moves a centre by 0.1 eV, or by 0.3 for an early metal's d and 0.7 for a metal's p."}, "notes": ["Our DFT code projects the states on free atoms' orbitals, made orthogonal by Löwdin's method, and our own script averages over energy, so counts and shares are approximate.", "A shell's centre is the mean energy of the middle 80% of its filled states, over all its element's atoms, and its marks are the means around their 10% and 90% points. Its count includes its share of the bonds, so a formally empty shell has one too.", "Energies are from the Fermi level, and states are counted down to −17 eV. A shell may have gaps between its marks, so its centre is a mean and needn't be a level. Weight in a distant band can pull a mark far out, and the centre too.", "Densities of states are of both spins, and are converged to about 5%, except beside narrow peaks and in dips. Those at the Fermi level are averaged over about 0.1 eV, so beside a steep edge they take in its tail.", "The rest of the states lies in shells that aren't named, such as most elements' outer s, or in no orbital, as between the atoms. Most metals' empty p shells aren't projected on, so their neighbours' counts and shares take in part of that weight.", "The d shells of Y and Sc are wide enough to take in part of the neighbours' states, so their weight in the filled states and at the Fermi level can be too high.", "These states are calculated without spin–orbit coupling, which would split In 5p."], "caution": "The crystal's structure or ground state is in some doubt; see the notes after the results.", "structure": {"cell": {"a": 3.593, "c": 10.991}, "sites": [["Y", "1a", 0, 0, 0], ["Sc", "2g", 0, 0, 0.3425], ["In", "1d", 0.5, 0.5, 0.5], ["In", "2h", 0.5, 0.5, 0.1843]], "relaxed_in": "r²SCAN", "starting_structure": "a calculated one from the Alexandria database"}, "values": {"filled_shells": {"Y 4d": {"electrons_per_atom": 2.2, "centre_eV": -2.02, "lower_mark_eV": -5.7, "upper_mark_eV": -0.3}, "Sc 3d": {"electrons_per_atom": 1.9, "centre_eV": -1.72, "lower_mark_eV": -5.2, "upper_mark_eV": -0.3}, "In 5s": {"electrons_per_atom": 1.2, "centre_eV": -6.1, "lower_mark_eV": -7.9, "upper_mark_eV": -3.1}, "In 5p": {"electrons_per_atom": 2.3, "centre_eV": -2.63, "lower_mark_eV": -6.1, "upper_mark_eV": -0.9}}, "states_at_the_fermi_level_per_eV_per_atom": 0.41, "mean_states_per_eV_per_atom_in_ranges_from_the_fermi_level": {"−1.5 to 0 eV": 0.53, "−0.3 to 0 eV": 0.48, "0 to 0.3 eV": 0.59, "0 to 1.5 eV": 1.17}, "shares_at_the_fermi_level_percent": {"Sc 3d": 52, "In 5p": 19, "Y 4d": 15, "In 5s": 7, "the rest": 8}, "states_at_the_fermi_level_per_eV_per_atom_of_its_element": {"Y 4d": 0.35, "Sc 3d": 0.63, "In 5s": 0.056, "In 5p": 0.15}}, "ground_state": {"method": "r²SCAN", "program": "our DFT code", "energy_above_hull_meV_per_atom": 41, "magnetic_order": "antiferromagnetic", "kind_of_order_is_decided_in_this_method": false}, "notes_on_the_results": {"notes": ["Within 1.5 eV of the Fermi level the density of states, per eV and atom and averaged over about 0.1 eV, is highest (1.70) at +0.70 eV. Within 1.5 eV of the Fermi level it is lowest (0.39) at +0.05 eV.", "The remaining notes are on the crystal's structure and ground state.", "The magnetic order is undecided, since the lowest states are too close to rank with confidence. DFT often gives a metal weak moments that the real one lacks, so this one's may not be real."]}, "run_times": {"this_property": ["Our DFT code, r²SCAN single point with density of states (12 atoms, 300 k-points, 972-point k-mesh for the density of states, spin-polarised): 48 s on 16 vCPUs (AMD EPYC)."]}}